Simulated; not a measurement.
{"formula": "SnGeS3", "space_group": "P2_1/c", "property": "point defect", "of": {"defect": "interstitial H"}, "method": {"name": "HSE06 supercell at one k-point, with the atoms held where r²SCAN+rVV10 left them after a search in PBEsol, and corrected for its size", "program": "VASP 6.6.1, with our DFT code for the band gap and the permittivities, and pydefect 0.10.1 for the correction", "known_error": "Hydrogen's levels were 0.09 eV from measured ones on average in eight semiconductors."}, "notes": ["Charges from +1 to −1 were calculated, in a supercell of 60 atoms whose images lie 10.1 Å apart. There, at one mean-value k-point, away from Γ, VASP relaxed twelve defect structures with PBEsol, and then, with r²SCAN+rVV10, the best at each charge that the defect held. A relaxation stops, often at its first step in the second functional, once it is predicted to gain under 4 meV more in the first or 8 meV in the second, and that gain is counted. One that runs out of steps may have up to 50 meV left. The size correction (after Kumagai and Oba) uses a static permittivity of 9 to 57 by axis.", "VASP then ran HSE06 on four of the defect's structures and on the perfect cell, with the atoms held. Those are the states that were stable in r²SCAN or might become so, and the hybrid hasn't tested any other charge. The valence-band top is the perfect cell's highest level, moved by r²SCAN's step from its k-point to the true top, and the gap of 2.2 eV is HSE06's by our DFT code. These values leave out spin–orbit coupling, which hardly changes the ground state's gap.", "Only its likeliest places were calculated, so a lower one may have been missed. Only the nearest neighbours are listed, so longer bonds may be left out.", "The remaining notes are on the crystal's structure and ground state.", "The gap in r²SCAN+rVV10 is typically 20 to 30% too narrow, by our tests."], "caution": "The crystal's structure or ground state is in some doubt; see the notes after the results.", "structure": {"cell": {"a": 7.312, "b": 10.14, "c": 6.849, "beta": 105.2}, "sites": [["Sn", "4e", 0.1234, 0.0802, 0.2743], ["Ge", "4e", 0.3177, 0.7093, 0.4966], ["S", "4e", 0.0529, 0.6769, 0.9196], ["S", "4e", 0.2225, 0.5054, 0.415], ["S", "4e", 0.4907, 0.2159, 0.6873]], "relaxed_in": "r²SCAN+rVV10", "starting_structure": "a measured one from the Crystallography Open Database"}, "values": {"host_band_gap_eV": 2.17, "stable_charges": [1, -1], "transition_levels": [{"charges": "+1/-1", "above_valence_band_eV": 1.24, "below_conduction_band_eV": 0.93}]}, "ground_state": {"method": "r²SCAN+rVV10", "program": "our DFT code", "energy_above_hull_meV_per_atom": 0, "magnetic_order": "none"}, "notes_on_the_results": {"notes": ["As the Fermi level rises through the gap, the defect's charge goes from +1 to −1. (+1/−1) lies 1.24 eV above the valence-band top and 0.93 eV below the conduction-band bottom. It takes more than one electron at once (negative U), and there the charge 0 lies 0.60 eV higher.", "Counting from the valence-band top, the study from r²SCAN+rVV10's energies, in the same gap, has (+1/−1) at 1.11 eV.", "At a charge of +1, it has 1 S at 1.35 Å. At a charge of −1, it has 1 Ge at 1.57 Å.", "The remaining notes are on the crystal's structure and ground state.", "Learned potentials relaxed some other structures of this formula and put them higher, and DFT didn't calculate them, so one may still be lower."]}, "run_times": {"this_property": ["Our DFT code, r²SCAN single point (20 atoms, 20 k-points): 8 s on 4 vCPUs (AMD EPYC).", "Our DFT code, r²SCAN single point (20 atoms, 90 k-points): 15 s on 16 vCPUs (AMD EPYC).", "Our DFT code, r²SCAN single point with band energies, 2 runs (20 atoms, 20 k-points): 9 s (bands at 30 k-points) and 16 s (bands at 78 k-points) on 16 vCPUs (AMD EPYC).", "Our DFT code, r²SCAN single point with band energies (20 atoms, 20 k-points, bands at 10 k-points): 10 s on 4 vCPUs (AMD EPYC).", "Our DFT code, HSE06 single point with band energies (20 atoms, 24 k-points, bands at 2 k-points): 2.1 min on 32 vCPUs (AMD EPYC).", "Our DFT code, r²SCAN single point with band energies (20 atoms, 40 k-points, bands at 4 k-points): 20 s on 4 vCPUs (AMD EPYC).", "Our DFT code, r²SCAN DFPT Γ-point phonons, permittivity and Born charges with their ground state (20 atoms, 32 k-points, further k-points of its own for the field's response): 88 s on 16 vCPUs (AMD EPYC).", "Our DFT code, r²SCAN DFPT Γ-point phonons with their ground state (20 atoms, 120 k-points): 2.5 min on 16 vCPUs (AMD EPYC).", "pydefect, finite-size charge corrections, 17 runs: 2 to 6 s each on 4 vCPUs (AMD EPYC), summing to 58 s.", "Its runs, timed or not, include those on the perfect crystal, and the semilocal search for the defect's structures."]}}